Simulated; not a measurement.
{"formula": "MgMn2Pt3", "space_group": "P4/mmm", "property": "orbital make-up of the electronic states", "method": {"name": "r²SCAN, with Löwdin's projections of the states", "program": "our DFT code", "known_error": "In our tests on 61 crystals, our DFT code and VASP agreed within 0.05 eV on a centre and 1 point on a share nine times in ten, but another choice of orbitals often changes a share by 10 to 60% of itself, and typically moves a centre by 0.1 eV, or by 0.3 for an early metal's d and 0.7 for a metal's p."}, "notes": ["Our DFT code projects the states on free atoms' orbitals, made orthogonal by Löwdin's method, and our own script averages over energy, so counts and shares are approximate.", "A shell's centre is the mean energy of the middle 80% of its filled states, over all its element's atoms, and its marks are the means around their 10% and 90% points. Its count includes its share of the bonds, so a formally empty shell has one too.", "Energies are from the Fermi level, and states are counted down to −12 eV. A shell may have gaps between its marks, so its centre is a mean and needn't be a level. Weight in a distant band can pull a mark far out, and the centre too.", "Densities of states are of both spins, and are converged to about 5%, except beside narrow peaks and in dips. Those at the Fermi level are averaged over about 0.1 eV, so beside a steep edge they take in its tail.", "These states are calculated without spin–orbit coupling, which would split Pt 5d.", "The remaining notes are on the crystal's structure and ground state.", "r²SCAN can give a metal moments that are too large, or that the real one lacks, and can choose the wrong order.", "r²SCAN's large moments on Mn made several metals' volumes over 5% too large in our tests."], "caution": "Some of these results are doubtful; see the notes after them.", "structure": {"cell": {"a": 2.88, "c": 10.839}, "sites": [["Mg", "1a", 0, 0, 0], ["Mn", "2g", 0, 0, 0.3334], ["Pt", "1d", 0.5, 0.5, 0.5], ["Pt", "2h", 0.5, 0.5, 0.1703]], "relaxed_in": "r²SCAN", "starting_structure": "a calculated one from the Alexandria database"}, "values": {"filled_shells": {"Mn 3d": {"electrons_per_atom": 5.5, "centre_eV": -3.45, "lower_mark_eV": -5.4, "upper_mark_eV": -1.5}, "Pt 5d": {"electrons_per_atom": 9.2, "centre_eV": -3.62, "lower_mark_eV": -5.6, "upper_mark_eV": -1.6}}, "states_at_the_fermi_level_per_eV_per_atom": 0.22, "mean_states_per_eV_per_atom_in_ranges_from_the_fermi_level": {"−1.5 to 0 eV": 0.5, "−0.3 to 0 eV": 0.21, "0 to 0.3 eV": 0.23, "0 to 1.5 eV": 0.5}, "shares_at_the_fermi_level_percent": {"Mn 3d": 25, "Pt 5d": 23, "the rest": 53}, "states_at_the_fermi_level_per_eV_per_atom_of_its_element": {"Mn 3d": 0.17, "Pt 5d": 0.1}}, "ground_state": {"method": "r²SCAN", "program": "our DFT code", "energy_above_hull_meV_per_atom": 18, "magnetic_order": "antiferromagnetic"}, "notes_on_the_results": {"notes": ["Within 1.5 eV of the Fermi level the density of states, per eV and atom and averaged over about 0.1 eV, is highest (1.40) at the upper end of that range. Within 1.5 eV of the Fermi level it is lowest (0.18) at −0.35 eV.", "The rest of the states lies in shells that aren't named, such as most elements' outer s, or in no orbital, as between the atoms. At the Fermi level it is so large that the named shells are a poor description. Most metals' empty p shells aren't projected on, so their neighbours' counts and shares take in part of that weight."]}, "run_times": {"this_property": ["Our DFT code, r²SCAN single point with density of states (12 atoms, 324 k-points, 1,536-point k-mesh for the density of states, spin-polarised): 42 s on 16 vCPUs (Intel Xeon)."]}}